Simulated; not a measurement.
{"formula": "ZrMn2BC", "space_group": "Cmcm", "property": "relaxed structure and formation energy", "method": {"name": "r²SCAN", "program": "dft", "known_error": "On magnetic metals in our tests, it missed measured formation enthalpies by 0.08 eV per atom and volumes by 2% on average. Its competing phases and elements may have used any of our builds. Put on one zero, their energies agreed within 0.13 meV per atom in nine of ten, but about one magnetic run in fifty ended in another state."}, "notes": ["A learned potential took the relaxation's first steps, and DFT finished it. No distortion of lower symmetry was looked for, except any that an order of spins or orbitals brings, so the crystal may be unstable against one.", "The hull is built from a list of measured and predicted phases of these elements, in the same method. Most of those were relaxed by a learned potential and then loosely by DFT, which in a few left the potential's cell as it was.", "In our tests the cohesive energies of 22 transition metals missed by 0.4 eV per atom on average, and a compound carries its elements' errors in proportion.", "The states at the Fermi level are averaged over about 0.1 eV.", "Our list of phases has no other structure of this formula, so none was compared.", "r²SCAN can give a metal moments that are too large, or that the real one lacks, and can choose the wrong order."], "structure": {"cell": {"a": 3.312, "b": 10.147, "c": 6.618}, "sites": [["Zr", "4c", 0, 0.4555, 0.25], ["Mn", "8f", 0, 0.1778, 0.0643], ["B", "4c", 0, 0.7411, 0.25], ["C", "4a", 0, 0, 0]], "relaxed_in": "r²SCAN", "before_relaxation": {"source": "a calculated one from the Alexandria database", "space_group": "Cmcm", "cell": {"a": 3.362, "b": 9.928, "c": 6.522}, "sites": [["Zr", "4c", 0, 0.4564, 0.25], ["Mn", "8f", 0, 0.1809, 0.0633], ["B", "4c", 0, 0.7372, 0.25], ["C", "4a", 0, 0, 0]]}}, "values": {"formation_energy_eV_per_atom": -0.466, "energy_above_hull_meV_per_atom": 122, "cohesive_energy_eV_per_atom": 5.66, "band_gap_eV": 0.0, "states_at_fermi_level_per_eV_per_atom": 0.42, "unenhanced_sommerfeld_coefficient_mJ_per_K2_per_mol_of_atoms": 0.99, "density_g_per_cm3": 6.69, "volume_Å3_per_atom": 11.12, "magnetic_order": "antiferromagnetic", "kind_of_order_is_decided_in_this_method": true, "net_moment_μB_per_formula_unit": 0.0, "dimensions_of_bonding": 3, "is_polar": false, "nearest_neighbours_Å": {"Mn–C": 1.85, "Mn–B": 2.16, "Zr–C": 2.38}, "neighbours": {"Zr": "4 C at 2.38 Å, 3 B (2 at 2.73 and 1 at 2.90 Å), 10 Mn (4 at 2.98, 4 at 3.06 and 2 at 3.07 Å) and 4 Zr (2 at 3.31 and 2 at 3.43 Å)", "Mn": "1 C at 1.85 Å, 3 B (2 at 2.16 and 1 at 2.24 Å), 3 Mn (2 at 2.37 and 1 at 2.46 Å) and 5 Zr (2 at 2.98, 2 at 3.06 and 1 at 3.07 Å) [MnCB₃ tetrahedron, angles 98 to 115°]", "B": "6 Mn (4 at 2.16 and 2 at 2.24 Å) and 3 Zr (2 at 2.73 and 1 at 2.90 Å)", "C": "2 Mn at 1.85 Å (180° apart) and 4 Zr at 2.38 Å"}, "lowest_mixture_of_other_formulas": [{"formula": "MnB", "space_group": "Pnma", "share_of_atoms": 0.4, "formation_energy_eV_per_atom": -0.468, "structure_is_from": "the Materials Project"}, {"formula": "ZrC", "space_group": "Fm-3m", "share_of_atoms": 0.4, "formation_energy_eV_per_atom": -1.003, "structure_is_from": "the Materials Project"}, {"formula": "Mn", "share_of_atoms": 0.2}], "energy_above_that_mixture_meV_per_atom": 122}, "notes_on_the_results": {"notes": ["Through its 4 C, Zr shares edges with 4 Zr, and corners with 4 Zr (Zr–C–Zr 180°). That count leaves out Mn and B.", "The formation energy is relative to ω-Zr (lower in r²SCAN than its usual form), antiferromagnetic δ-Mn (lower in r²SCAN than its usual form), α-rhombohedral B and graphite."]}, "run_times": {"relaxation_and_ground_state": ["The learned potential PET-OMat, first guess at the structure, which DFT may not use (10 atoms): 15 s on 4 vCPUs (Intel Xeon).", "r²SCAN single point, 8 runs (10 atoms): from 13 s (400 k-points, light settings) to 37 s (400 k-points, spin-polarised, light settings) on 4 vCPUs (Intel Xeon), summing to 3.6 min.", "r²SCAN single point, 15 runs (spin-polarised): from 7 s (10 atoms, 400 k-points, light settings) to 39 s (20 atoms, 200 k-points, light settings) on 16 vCPUs, summing to 4.8 min.", "r²SCAN relaxation, 5 runs (spin-polarised): from 10 s (10 atoms, 400 k-points, 6 steps) to 54 s (10 atoms, 400 k-points, 7 steps) on 16 vCPUs, summing to 2.8 min.", "r²SCAN single point with band energies (10 atoms, 750 k-points, bands at 333 k-points, spin-polarised): 20 s on 16 vCPUs (AMD EPYC).", "Together these used 2.4 vCPU-hours."]}}